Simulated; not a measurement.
{"material": "amorphous SiO₂/largely crystalline HfO₂ with an oxide layer of 50% Ce and 50% Te", "family": "dipole layers between amorphous silica and largely crystalline hafnia", "design": {"dopant": "Ce", "codopant": "Te", "share": 50}, "added_cations_1e14_per_cm2": {"Ce": 3.63, "Te": 3.63}, "method": "Learned potentials made this structure. NEP89 quenched the two films, and PET-MAD relaxed them, and then, with every mass set to 25 u, melted the middle of the stack at 5000 K, held it at 3200 K for 4.5 ps, cooled it to 1400 K in 9 ps and then to 100 K, and relaxed it. r²SCAN at 500 eV (PAW, Γ point, dipole correction) then relaxed it for up to 12 steps, towards 0.12 eV/Å. Atoms tagged 0 stayed where the potentials put them, and those tagged 2 moved as one body. The undoped stacks' and crystalline oxides' values were calculated beforehand in the DFT code, with the same PAW files. A threshold shift is the vacuum step of a blank, which is the same stack with a layer of HfO₂, less this stack's.", "check_against_measurements": "This method missed its check: for six elements, differences between mean shifts were 0.32 V off, where 0.25 was allowed and predicting no change gives 0.44. That supports a large change's direction, and not its size. The other quantities are unchecked. No measured shift was compared for Ce. No measured shift was compared for Te.", "limits": "There is no silicon channel, gate metal or fixed charge, and the layer was put at the interface by hand. The potentials have no explicit long-range electrostatics. PET-MAD's energies favour large dipoles more than r²SCAN's do, so it probably exaggerates differences between layers. The slab's free faces can set its gap. The melt's height is fixed by an assumed volume for each oxide, which the added thickness mostly repeats.", "note": "This is one small glass. Its step scatters from glass to glass by 0.6 to 1.2 V, depending on the layer, so only the mean of many is a prediction. A state's shares are as the DFT code divides it among the atoms, and another division would give other shares.", "zero_of_the_shifts": "The blank only adds HfO₂ to HfO₂, which should shift nothing, yet its vacuum step lies 0.26 ± 0.05 V from that of the stack with no layer, for an unknown cause. So the zero of these shifts is unsure by about that much, and those from the blank were mostly more negative than the measured ones.", "threshold_shift_of_all_cells_V": {"mean": -0.607, "standard_error": 0.07, "cells": 121, "mean_from_the_stack_with_no_layer": -0.352}, "r2SCAN": {"vacuum_step_hafnia_less_silica_eV": -0.152, "slab_gap_eV": 1.23, "highest_filled_state_shares": {"O": 0.94, "Si": 0.0, "Hf": 0.04, "Te": 0.02, "Ce": 0.01}, "lowest_empty_state_shares": {"O": 0.03, "Si": 0.0, "Hf": 0.0, "Te": 0.0, "Ce": 0.96}, "threshold_shift_V": -0.596, "largest_force_left_eV_per_angstrom": 0.116, "dopants": {"Ce": {"effective_coordination_number": 5.09, "oxygen_bond_angstrom": 2.224, "share_of_its_oxygens_on_Si": 0.15, "share_of_its_oxygens_on_Hf": 0.55}, "Te": {"effective_coordination_number": 3.2, "oxygen_bond_angstrom": 1.927, "share_of_its_oxygens_on_Si": 0.14, "share_of_its_oxygens_on_Hf": 0.5}}, "Si_O_Si_bridges": 45, "oxygens_on_one_Si": 5, "O_O_bonds": 0}, "structure_from_the_learned_potentials": {"cell_angstrom": [10.5, 10.5, 30.0], "elements": "O Si Si O Si Si O O O O O O O O Si Si O Si O O Si O Si O O O O O O O O O Si Si Si Si O Si O O O O O O O O O Si Si Si O O Si O Si Si Si O O Si O Si O O O O O O O O Si O O O O Hf O Hf Hf O O Hf O O Hf O O O O O O O O O Hf O O O O Hf Hf O Hf Hf Hf O O Hf O Hf O O Hf Hf Hf O Hf O Hf Hf O Hf O O O O O O O O O O O O Hf O O Hf O O Hf Hf O O O O O O O O Te O Ce O O O O O Te O O Ce O Te Ce Ce O Te", "tags": "001111010100100111101010100001111000001110011111100001000101111000001001212112212111211222221112121212211222212222211212111111122121111222211212111111111111111111111111", "positions_angstrom": [[3.792, 8.636, 7.796], [7.759, 6.128, 6.063], [9.679, 1.096, 9.526], [1.113, 3.654, 17.203], [10.475, 8.749, 9.024], [1.241, 8.765, 11.833], [2.529, 9.743, 5.867], [4.304, 4.942, 9.995], [0.84, 8.974, 7.67], [9.665, 7.375, 9.054], [9.82, 1.981, 8.199], [0.315, 0.647, 6.179], [1.025, 8.844, 10.228], [5.934, 2.507, 5.773], [5.158, 8.145, 8.537], [7.479, 0.615, 11.404], [8.794, 3.954, 12.238], [3.177, 1.256, 9.129], [4.44, 3.024, 11.859], [5.305, 6.587, 8.155], [0.593, 1.239, 12.2], [7.894, 6.068, 7.674], [5.333, 3.978, 10.824], [7.062, 10.428, 5.727], [6.141, 2.991, 9.852], [6.581, 5.103, 5.615], [7.075, 1.338, 7.925], [5.059, 8.904, 5.49], [7.426, 7.683, 5.654], [4.867, 8.588, 10.092], [2.292, 6.568, 18.73], [6.191, 0.453, 10.395], [8.036, 5.179, 11.51], [0.003, 4.905, 6.202], [1.467, 10.311, 6.952], [2.9, 5.617, 5.996], [6.392, 8.9, 7.795], [5.436, 4.038, 6.08], [2.752, 2.606, 9.916], [9.763, 1.505, 18.782], [8.394, 1.518, 10.375], [0.161, 3.307, 6.049], [8.515, 2.015, 5.876], [6.421, 4.868, 11.57], [0.914, 10.213, 12.528], [0.392, 1.352, 10.584], [3.444, 0.479, 10.706], [8.496, 2.663, 13.145], [6.098, 1.537, 9.174], [7.073, 1.446, 6.306], [10.377, 5.223, 7.801], [4.625, 1.343, 8.504], [3.629, 8.592, 6.16], [8.644, 5.148, 9.991], [6.535, 8.962, 6.156], [9.963, 1.967, 6.579], [4.356, 5.309, 8.42], [1.996, 2.07, 12.49], [9.2, 5.596, 5.481], [3.169, 2.145, 11.425], [2.872, 8.58, 11.885], [4.158, 9.401, 11.33], [9.502, 10.042, 9.118], [1.372, 5.433, 5.528], [4.016, 4.548, 5.409], [2.956, 5.472, 7.622], [5.168, 4.098, 7.696], [2.117, 0.875, 8.025], [9.9, 1.813, 13.11], [3.246, 7.139, 5.588], [9.157, 5.873, 8.654], [7.278, 1.695, 12.608], [4.301, 7.484, 24.591], [9.701, 4.132, 18.833], [0.804, 10.298, 24.546], [5.878, 10.267, 20.403], [4.19, 9.177, 20.951], [0.803, 3.678, 23.056], [4.304, 8.93, 23.069], [4.345, 3.979, 20.985], [6.056, 5.093, 22.575], [2.646, 5.378, 20.465], [7.029, 6.026, 18.421], [5.037, 9.798, 12.593], [4.303, 3.677, 23.058], [7.797, 9.218, 20.929], [4.397, 8.968, 16.839], [6.055, 10.343, 22.585], [0.802, 5.043, 24.531], [7.801, 10.297, 24.546], [7.805, 5.044, 24.531], [2.554, 5.092, 22.575], [7.879, 3.937, 20.86], [5.599, 4.405, 15.647], [2.556, 0.053, 20.504], [7.801, 2.24, 24.587], [4.103, 2.44, 16.985], [7.801, 7.484, 24.59], [1.861, 5.699, 15.794], [6.052, 6.339, 24.161], [7.942, 7.916, 19.247], [4.301, 2.238, 24.589], [0.803, 8.931, 23.072], [0.884, 2.744, 19.119], [3.636, 0.379, 17.117], [2.554, 2.563, 22.774], [9.553, 7.817, 22.78], [7.803, 8.93, 23.07], [9.552, 10.343, 22.59], [6.124, 5.215, 20.407], [6.052, 7.816, 22.778], [2.552, 10.344, 22.587], [9.552, 6.338, 24.161], [9.551, 1.096, 24.17], [2.553, 6.339, 24.161], [0.873, 9.215, 20.943], [9.6, 5.351, 20.492], [0.803, 2.24, 24.586], [9.532, 0.181, 20.454], [6.052, 1.092, 24.168], [7.858, 8.133, 17.175], [0.843, 7.952, 19.319], [5.909, 3.691, 19.015], [7.617, 1.089, 20.231], [0.843, 3.946, 20.831], [0.62, 8.061, 17.123], [4.264, 1.238, 20.883], [9.552, 2.564, 22.776], [4.307, 10.296, 24.543], [4.459, 6.411, 20.184], [4.304, 5.043, 24.532], [2.571, 9.222, 18.861], [7.812, 6.468, 20.712], [7.981, 3.124, 14.596], [4.137, 7.805, 18.577], [9.554, 5.092, 22.574], [6.051, 2.564, 22.775], [7.802, 3.679, 23.057], [2.554, 7.818, 22.779], [2.522, 1.361, 18.792], [4.292, 2.512, 19.337], [2.553, 1.094, 24.169], [9.607, 9.233, 19.086], [0.803, 7.484, 24.59], [5.129, 0.652, 18.631], [8.641, 5.801, 15.946], [9.722, 6.692, 18.896], [9.975, 9.24, 14.849], [2.797, 3.932, 19.036], [1.812, 10.49, 16.226], [4.826, 9.079, 14.633], [6.674, 8.764, 14.571], [8.769, 8.286, 13.356], [8.19, 6.573, 12.271], [0.256, 7.733, 12.52], [5.986, 8.587, 19.17], [0.83, 1.234, 20.682], [8.178, 9.779, 11.907], [0.077, 9.783, 16.555], [7.145, 2.21, 16.88], [4.518, 6.304, 17.306], [3.368, 4.615, 16.757], [4.585, 0.372, 15.191], [6.18, 2.654, 15.349], [0.103, 5.545, 16.915], [7.904, 2.705, 18.834], [0.866, 6.493, 20.806], [6.984, 6.567, 16.555]]}, "structure_after_r2SCAN": {"cell_angstrom": [10.5, 10.5, 30.0], "elements": "O Si Si O Si Si O O O O O O O O Si Si O Si O O Si O Si O O O O O O O O O Si Si Si Si O Si O O O O O O O O O Si Si Si O O Si O Si Si Si O O Si O Si O O O O O O O O Si O O O O Hf O Hf Hf O O Hf O O Hf O O O O O O O O O Hf O O O O Hf Hf O Hf Hf Hf O O Hf O Hf O O Hf Hf Hf O Hf O Hf Hf O Hf O O O O O O O O O O O O Hf O O Hf O O Hf Hf O O O O O O O O Te O Ce O O O O O Te O O Ce O Te Ce Ce O Te", "tags": "001111010100100111101010100001111000001110011111100001000101111000001001212112212111211222221112121212211222212222211212111111122121111222211212111111111111111111111111", "positions_angstrom": [[3.792, 8.636, 7.796], [7.759, 6.128, 6.063], [9.699, 1.085, 9.525], [1.764, 3.532, 17.162], [10.497, 8.74, 9.03], [1.326, 8.696, 11.783], [2.529, 9.743, 5.867], [4.318, 4.939, 9.993], [0.84, 8.974, 7.67], [9.674, 7.376, 9.041], [9.82, 1.981, 8.199], [0.315, 0.647, 6.179], [1.107, 8.819, 10.181], [5.934, 2.507, 5.773], [5.158, 8.145, 8.537], [7.519, 0.574, 11.389], [8.802, 3.875, 12.196], [3.184, 1.234, 9.141], [4.46, 3.028, 11.864], [5.305, 6.587, 8.155], [0.642, 1.161, 12.159], [7.894, 6.068, 7.674], [5.353, 3.982, 10.831], [7.062, 10.428, 5.727], [6.15, 2.988, 9.853], [6.581, 5.103, 5.615], [7.075, 1.338, 7.925], [5.059, 8.904, 5.49], [7.426, 7.683, 5.654], [4.902, 8.563, 10.084], [3.013, 6.417, 18.658], [6.225, 0.433, 10.376], [8.067, 5.153, 11.543], [0.003, 4.905, 6.202], [1.467, 10.311, 6.952], [2.9, 5.617, 5.996], [6.392, 8.9, 7.795], [5.436, 4.038, 6.08], [2.769, 2.58, 9.936], [10.416, 1.315, 18.7], [8.418, 1.51, 10.369], [0.161, 3.307, 6.049], [8.515, 2.015, 5.876], [6.44, 4.878, 11.572], [0.9, 10.117, 12.478], [0.446, 1.31, 10.546], [3.505, 0.458, 10.719], [8.554, 2.59, 13.136], [6.102, 1.533, 9.179], [7.073, 1.446, 6.306], [10.377, 5.223, 7.801], [4.625, 1.343, 8.504], [3.629, 8.592, 6.16], [8.647, 5.177, 10.005], [6.535, 8.962, 6.156], [9.963, 1.967, 6.579], [4.356, 5.309, 8.42], [2.046, 1.972, 12.494], [9.2, 5.596, 5.481], [3.215, 2.116, 11.436], [2.948, 8.561, 11.881], [4.248, 9.369, 11.351], [9.525, 10.03, 9.118], [1.372, 5.433, 5.528], [4.016, 4.548, 5.409], [2.956, 5.472, 7.622], [5.168, 4.098, 7.696], [2.117, 0.875, 8.025], [9.955, 1.737, 13.054], [3.246, 7.139, 5.588], [9.157, 5.873, 8.654], [7.323, 1.626, 12.609], [4.974, 7.277, 24.509], [10.354, 3.939, 18.77], [1.477, 10.091, 24.464], [6.536, 10.09, 20.317], [4.835, 8.947, 20.805], [1.476, 3.472, 22.974], [4.977, 8.723, 22.987], [5.014, 3.777, 20.905], [6.728, 4.886, 22.493], [3.327, 5.198, 20.41], [7.678, 5.751, 18.41], [5.188, 9.699, 12.572], [4.975, 3.471, 22.976], [8.478, 9.032, 20.84], [4.933, 8.793, 16.756], [6.728, 10.136, 22.503], [1.475, 4.837, 24.449], [8.474, 10.091, 24.464], [8.478, 4.838, 24.449], [3.226, 4.885, 22.493], [8.544, 3.737, 20.762], [6.033, 4.2, 15.802], [3.19, -0.121, 20.447], [8.473, 2.033, 24.505], [4.741, 2.197, 16.939], [8.473, 7.278, 24.508], [2.514, 5.591, 15.766], [6.725, 6.133, 24.079], [8.609, 7.699, 19.177], [4.974, 2.031, 24.507], [1.476, 8.725, 22.99], [1.51, 2.572, 19.067], [4.067, 0.151, 17.113], [3.227, 2.356, 22.692], [10.226, 7.61, 22.698], [8.476, 8.724, 22.988], [10.225, 10.137, 22.508], [6.793, 4.991, 20.341], [6.725, 7.61, 22.696], [3.225, 10.138, 22.505], [10.225, 6.132, 24.079], [10.224, 0.89, 24.088], [3.225, 6.133, 24.079], [1.544, 9.01, 20.851], [10.252, 5.151, 20.429], [1.476, 2.033, 24.504], [10.159, -0.006, 20.377], [6.725, 0.886, 24.086], [8.482, 7.79, 17.069], [1.506, 7.756, 19.23], [6.555, 3.465, 18.935], [8.242, 0.903, 20.105], [1.507, 3.754, 20.763], [1.187, 7.87, 17.049], [4.918, 1.048, 20.831], [10.225, 2.358, 22.694], [4.98, 10.089, 24.461], [5.14, 6.214, 20.122], [4.977, 4.837, 24.45], [3.199, 9.107, 18.746], [8.476, 6.288, 20.658], [8.171, 3.002, 14.619], [4.816, 7.705, 18.615], [10.226, 4.885, 22.492], [6.724, 2.358, 22.693], [8.474, 3.472, 22.975], [3.226, 7.611, 22.697], [3.127, 1.222, 18.749], [4.938, 2.307, 19.271], [3.226, 0.888, 24.087], [10.26, 9.044, 18.998], [1.476, 7.277, 24.508], [5.648, 0.377, 18.578], [9.191, 5.278, 16.11], [10.377, 6.496, 18.843], [10.394, 8.949, 14.825], [3.465, 3.764, 18.974], [2.207, 10.303, 16.234], [5.148, 8.887, 14.655], [7.011, 8.734, 14.524], [8.956, 8.297, 13.326], [8.266, 6.502, 12.371], [0.372, 7.602, 12.412], [6.69, 8.419, 19.074], [1.456, 1.045, 20.628], [8.255, 9.738, 11.835], [0.493, 9.539, 16.513], [7.594, 1.869, 16.872], [5.293, 6.254, 17.296], [3.985, 4.592, 16.805], [4.83, 0.171, 15.124], [6.441, 2.385, 15.494], [0.682, 5.36, 16.841], [8.558, 2.527, 18.683], [1.541, 6.296, 20.705], [7.541, 6.221, 16.548]]}, "run_times": ["melt and quench of 2 cells with the learned potential PET-MAD, 64 runs (168 atoms): 3,313 to 7,117 s each on 4 vCPUs (AMD EPYC).", "r²SCAN relaxation, 127 runs (168 atoms): 425 to 18,325 s each on 16 vCPUs (AMD EPYC, Intel Xeon).", "HSE06 single point, 4 runs (168 atoms): 764 to 3,109 s each on 16 vCPUs (AMD EPYC, Intel Xeon)."]}